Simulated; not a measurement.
{"material": "GaSe-type Ga₂SSe (Se–Ga–Ga–S from the bottom) on GaS, parallel", "series": ["One layer on GaS, parallel, on a common lattice: the upper layer changes", "GaSe-type Ga₂SSe (Se–Ga–Ga–S from the bottom) on one layer, parallel, on a common lattice: the lower layer changes"], "method": "Plane-wave PAW DFT in VASP, with static nuclei and a dipole correction, for a free-standing stack. It's relaxed in r²SCAN+rVV10 at 480 eV and 12×12 k-points, and again in each of rev-vdW-DF2, optB86b-vdW and LDA, on that method's own lattice. The layers are strained to one lattice, at which their tensions cancel, so there is no moiré. HSE06-D3(BJ) gives single points on the r²SCAN+rVV10 structures, at 350 eV and 9×9 k-points. Levels are generalised Kohn–Sham ones, on the mesh and the lines of symmetry, or for HSE06 on its mesh and at the main method's edges and valleys. Spin–orbit coupling is left out unless it's named, and starts with spin were tried in r²SCAN+rVV10. Each layer's type of structure is assumed, and it may never have been made in that form. The whole upper layer is shifted along the cell's long diagonal, and at each shift only its mean place in the plane is held. Each stacking keeps its symmetry, which in the hollows is threefold. Barriers and stresses are read from a Fourier series through those energies and slopes. Real bilayers switch by moving their walls, so the barrier gives no coercive field. The FFT grids are set by hand, so that compared runs share them, and VASP warns wherever one is under its accurate size.", "definitions": "In the eclipsed stacking the facing anions lie over each other, and the hollow ones are a third and two thirds of the cell's long diagonal from it. A stacking's letters are its planes' sites from the bottom, with capitals for the anions and a space between layers. Two layers are parallel if the sites run the same way from the first plane of each to its second. The binding energy is against the layers alone on the same lattice, per area of one interface, and a spacing is between the facing planes of atoms. The potential's step is the electrostatic potential in the vacuum above less that below, and so is positive where the dipole points up. An electron's vacuum level is that much higher below than above. The polarisation is the dipole per area, which is ε₀ times the step. The moved electrons are those that cross the middle of a gap as the layers are put together.", "known_errors": ["Against measurements, r²SCAN+rVV10's mean absolute error, as a share of their mean, is 16% for the steps of BN's and four dichalcogenides' parallel stacks of 2 to 6 layers (chiefly Wang et al., arXiv:2108.07659, and Cao et al., arXiv:2407.20303; 14 values, mostly too low; 18% in changes between like cases, with 13 of 16 the right way; mark met); 2.8% for a BN bilayer's steps up to 1.7 GPa (arXiv:2609.30491; 5 values, mostly too high; 13% in changes between like cases, with 10 of 10 the right way; mark met); 6% for the splittings at K between the layers of WSe₂ (2 values; 36% in changes between like cases, with 1 of 1 the right way; mark met); 7% for bilayers' shear modes (10 values, mostly too low; 29% in changes between like cases, with 4 of 4 the right way; mark met); 6% for their breathing modes (7 values, mostly too low; 48% in changes between like cases, with 5 of 5 the right way; mark met); 51% for a shear wall's width in WS₂ (Weston et al., arXiv:1911.12664, who don't define it; 1 value, too high; mark missed); 0.3% for hexagonal layers' lattice constants, against their bulk crystals' (11 values, mostly too high; 2.2% in changes between like cases, with 53 of 53 the right way; mark met); 1.6% for the distances between layers' middles, against their bulk crystals' (13 values, mostly too high; 3.4% in changes between like cases, with 67 of 67 the right way; mark met). The marks are our own, and were set beforehand.", "Barriers and binding energies weren't checked against measurements. In an early sample of these bilayers, the bridge's energy differs from the RPA's by 6% (40 cases, and 30% at worst) in r²SCAN+rVV10, and by 77% (40 cases, mostly above, and 124% at worst) in HSE06-D3(BJ). Neither the RPA nor HSE06-D3(BJ) has its own spacings, on which that energy depends steeply.", "The LDA has no long-range dispersion. Its binding energies in an early sample of bilayers differ from r²SCAN+rVV10's by 34% (144 cases, mostly below, and 50% at worst).", "In an early sample, Quantum ESPRESSO differs from VASP by 7% (47 cases, mostly below, and at worst −9.9 against +1.9 mV) in the step, and 11% (56 cases, mostly below, and 18% at worst) in the bridge's energy. Each such percentage is the sum of the differences' sizes over the sum of the values'. A later case can differ by more than the sample's worst.", "A Janus layer's own step differs between the codes through Quantum ESPRESSO's potentials, which were made for PBE. In one MoSSe layer its step is 11% under VASP's with PseudoDojo's and 5% over with SG15's, while harder potentials move VASP's by under 2%.", "Band edges and gaps weren't checked against measurements. These methods' gaps, HSE06's included, are usually under a free layer's quasiparticle gap."], "layers_from_the_bottom": [{"layer": "GaS", "structure": "of GaSe's type", "r²SCAN+rVV10": {"own_lattice_constant_A": 3.576, "strain_percent": 1.18, "size_of_its_own_step_V": 0.0}}, {"layer": "GaSe-type Ga₂SSe (Se–Ga–Ga–S from the bottom)", "structure": "of GaSe's type", "r²SCAN+rVV10": {"own_lattice_constant_A": 3.664, "strain_percent": -1.25, "size_of_its_own_step_V": 0.214}}], "symmetry": "The two hollow stackings aren't related by symmetry, so they can differ in energy, and their dipoles needn't be opposite.", "lattice_constant_A": {"r²SCAN+rVV10": 3.618, "rev-vdW-DF2": 3.645, "optB86b-vdW": 3.636, "LDA": 3.574}, "binding_energy_in_the_lower_hollow_meV_per_A2": {"r²SCAN+rVV10": 15.25, "LDA": 8.72}, "stackings": {"first hollow": {"sites": "AbbA BccB", "spacing_A": {"r²SCAN+rVV10": 3.278, "rev-vdW-DF2": 3.215, "optB86b-vdW": 3.216, "LDA": 3.104}, "potential's_step_mV": {"r²SCAN+rVV10": -220.6, "rev-vdW-DF2": -253.6, "optB86b-vdW": -255.0, "LDA": -219.3, "HSE06-D3(BJ)": -220.2}, "upward_force_left_on_the_upper_layer_eV_per_A_per_cell": {"HSE06-D3(BJ)": -0.075}, "electrons_moved_up_1e12_per_cm2": {"r²SCAN+rVV10": [0.24]}, "shear_mode_of_rigid_layers_per_cm": {"r²SCAN+rVV10": 14.2, "rev-vdW-DF2": 14.1, "optB86b-vdW": 14.1, "LDA": 14.8}, "breathing_mode_of_rigid_layers_per_cm": {"r²SCAN+rVV10": 28.1, "rev-vdW-DF2": 28.0, "optB86b-vdW": 28.2, "LDA": 27.9}, "gap_eV": {"r²SCAN+rVV10": 2.221, "rev-vdW-DF2": 1.731, "rev-vdW-DF2 with spin–orbit coupling": 1.7, "optB86b-vdW": 1.82, "LDA": 1.806, "HSE06": 2.683}, "valence_and_conduction_edges_against_the_vacuum_above_eV": {"r²SCAN+rVV10": [-6.23, -4.009], "rev-vdW-DF2": [-6.2, -4.47], "rev-vdW-DF2 with spin–orbit coupling": [-6.171, -4.471], "optB86b-vdW": [-6.175, -4.356], "LDA": [-6.111, -4.305], "HSE06": [-6.519, -3.836]}, "their_places": {"r²SCAN+rVV10": ["0.17 of the way from Γ to K, with 37% and 63% on the layers from the bottom", "M, with 92% and 8% on the layers from the bottom"], "rev-vdW-DF2 with spin–orbit coupling": ["Γ, with 0% and 100% on the layers from the bottom", "Γ, with 84% and 16% on the layers from the bottom"], "HSE06": ["0.17 of the way from Γ to K, with 36% and 64% on the layers from the bottom", "M, with 92% and 8% on the layers from the bottom"]}}, "second hollow": {"sites": "AbbA CaaC", "energy_over_the_first_hollow_meV_per_cell": {"r²SCAN+rVV10": -1.97, "optB86b-vdW": -3.05, "LDA": -3.47, "HSE06-D3(BJ)": -2.91}, "spacing_A": {"r²SCAN+rVV10": 3.259, "rev-vdW-DF2": 3.181, "optB86b-vdW": 3.182, "LDA": 3.074}, "potential's_step_mV": {"r²SCAN+rVV10": -194.6, "rev-vdW-DF2": -214.9, "optB86b-vdW": -217.8, "LDA": -169.3, "HSE06-D3(BJ)": -199.1}, "upward_force_left_on_the_upper_layer_eV_per_A_per_cell": {"HSE06-D3(BJ)": -0.074}, "electrons_moved_up_1e12_per_cm2": {"r²SCAN+rVV10": [-0.79]}, "shear_mode_of_rigid_layers_per_cm": {"r²SCAN+rVV10": 14.9, "rev-vdW-DF2": 15.2, "optB86b-vdW": 15.3, "LDA": 16.0}, "breathing_mode_of_rigid_layers_per_cm": {"r²SCAN+rVV10": 27.9, "rev-vdW-DF2": 28.2, "optB86b-vdW": 28.4, "LDA": 27.8}, "gap_eV": {"r²SCAN+rVV10": 2.204, "rev-vdW-DF2": 1.738, "rev-vdW-DF2 with spin–orbit coupling": 1.718, "optB86b-vdW": 1.825, "LDA": 1.788, "HSE06": 2.667}, "valence_and_conduction_edges_against_the_vacuum_above_eV": {"r²SCAN+rVV10": [-6.216, -4.011], "rev-vdW-DF2": [-6.177, -4.44], "rev-vdW-DF2 with spin–orbit coupling": [-6.159, -4.441], "optB86b-vdW": [-6.152, -4.327], "LDA": [-6.079, -4.291], "HSE06": [-6.506, -3.839]}, "their_places": {"r²SCAN+rVV10": ["0.17 of the way from Γ to K, with 39% and 61% on the layers from the bottom", "M, with 86% and 14% on the layers from the bottom"], "rev-vdW-DF2 with spin–orbit coupling": ["0.17 of the way from Γ to K, with 37% and 63% on the layers from the bottom", "Γ, with 83% and 17% on the layers from the bottom"], "HSE06": ["0.17 of the way from Γ to K, with 38% and 62% on the layers from the bottom", "M, with 88% and 12% on the layers from the bottom"]}}, "bridge": {"sites": "midway between the hollows", "energy_over_the_first_hollow_meV_per_cell": {"r²SCAN+rVV10": 11.48, "LDA": 10.92, "HSE06-D3(BJ)": 17.77}, "spacing_A": {"r²SCAN+rVV10": 3.384, "LDA": 3.221}, "potential's_step_mV": {"r²SCAN+rVV10": -213.8, "LDA": -204.1, "HSE06-D3(BJ)": -215.9}, "upward_force_left_on_the_upper_layer_eV_per_A_per_cell": {"HSE06-D3(BJ)": -0.076}}, "eclipsed": {"sites": "AbbA AbbA", "energy_over_the_first_hollow_meV_per_cell": {"r²SCAN+rVV10": 60.13, "optB86b-vdW": 61.75, "LDA": 49.07, "HSE06-D3(BJ)": 92.3}, "spacing_A": {"r²SCAN+rVV10": 3.885, "rev-vdW-DF2": 3.801, "optB86b-vdW": 3.793, "LDA": 3.779}, "potential's_step_mV": {"r²SCAN+rVV10": -231.4, "rev-vdW-DF2": -268.9, "optB86b-vdW": -271.5, "LDA": -228.7, "HSE06-D3(BJ)": -233.1}, "upward_force_left_on_the_upper_layer_eV_per_A_per_cell": {"HSE06-D3(BJ)": -0.071}}}, "sliding_between_the_hollows": {"change_in_the_step_from_the_first_to_the_second_mV": {"r²SCAN+rVV10": 26.0, "rev-vdW-DF2": 38.7, "optB86b-vdW": 37.3, "LDA": 50.0, "HSE06-D3(BJ)": 21.2}, "half_the_change_in_polarisation_pC_per_m": {"r²SCAN+rVV10": 0.115, "rev-vdW-DF2": 0.171, "optB86b-vdW": 0.165, "LDA": 0.221, "HSE06-D3(BJ)": 0.094}, "methods_agree_on_that_change's_sign": "yes", "methods_agree_on_the_lower_hollow": "yes", "barrier_from_the_lower_hollow_meV_per_cell": {"r²SCAN+rVV10": 13.45, "LDA": 14.42}, "barrier_from_the_lower_hollow_meV_per_A2": {"r²SCAN+rVV10": 1.187, "LDA": 1.303}, "barrier_from_the_higher_hollow_meV_per_cell": {"r²SCAN+rVV10": 11.49, "LDA": 10.95}, "largest_shear_stress_out_of_the_lower_hollow_MPa": {"r²SCAN+rVV10": 283.0, "optB86b-vdW": 295.0, "LDA": 315.0}}, "r²SCAN+rVV10_along_the_long_diagonal": {"shift_from_the_eclipsed_stacking_A": [0.0, 1.045, 2.089, 2.611, 3.134, 3.656, 4.178, 5.223], "energy_meV_per_cell": [60.13, 36.9, 0.0, 6.6, 11.48, 5.47, -1.97, 36.72], "spacing_A": [3.885, 3.615, 3.278, 3.337, 3.384, 3.326, 3.259, 3.614], "potential's_step_mV": [-231.4, -225.8, -220.6, -219.8, -213.8, -203.3, -194.6, -222.7]}, "r²SCAN+rVV10_structure_in_the_second_hollow": {"cell_A": [[3.1336, -1.8092, 0.0], [3.1336, 1.8092, 0.0], [0.0, 0.0, 27.0]], "fractional_positions": {"S": "0.0000 0.0000 0.2681; 0.0000 0.0000 0.4367; 0.6667 0.6667 0.7319", "Ga": "0.3333 0.3333 0.3072; 0.3333 0.3333 0.3976; 0.0000 0.0000 0.6027; 0.0000 0.0000 0.6928", "Se": "0.6667 0.6667 0.5574"}}, "run_times": ["r²SCAN+rVV10 relaxation in VASP, 8 runs (4 atoms): 162 to 828 s each on 8 vCPUs (AMD EPYC, Intel Xeon).", "r²SCAN+rVV10 relaxation in VASP, 7 runs (4 to 8 atoms): 309 to 965 s each on 16 vCPUs (AMD EPYC, Intel Xeon).", "r²SCAN+rVV10 relaxation in VASP, 6 runs (8 atoms): 652 to 1,093 s each on 32 vCPUs (AMD EPYC, Intel Xeon).", "r²SCAN+rVV10 single point and bands in VASP, 2 runs (8 atoms): 264 to 359 s each on 32 vCPUs (AMD EPYC, Intel Xeon).", "r²SCAN+rVV10 single points in VASP, 2 runs (8 atoms): 966 to 1,493 s each on 16 vCPUs (AMD EPYC).", "rev-vdW-DF2 relaxation in VASP, 13 runs (4 to 8 atoms): 61 to 1,109 s each on 8 vCPUs (AMD EPYC, Intel Xeon).", "rev-vdW-DF2 relaxation in VASP, 5 runs (8 atoms): 337 to 670 s each on 16 vCPUs (AMD EPYC).", "rev-vdW-DF2 single point and bands in VASP, 2 runs (8 atoms): 159 to 167 s each on 16 vCPUs (AMD EPYC).", "rev-vdW-DF2 single point and bands with spin–orbit coupling in VASP, 2 runs (8 atoms): 645 to 694 s each on 32 vCPUs (AMD EPYC).", "rev-vdW-DF2 single points in VASP, 2 runs (8 atoms): 568 to 676 s each on 8 vCPUs (AMD EPYC, Intel Xeon).", "optB86b-vdW relaxation in VASP, 13 runs (4 to 8 atoms): 55 to 460 s each on 8 vCPUs (AMD EPYC, Intel Xeon).", "optB86b-vdW relaxation in VASP, 5 runs (8 atoms): 369 to 455 s each on 16 vCPUs (AMD EPYC).", "optB86b-vdW single point and bands in VASP, 2 runs (8 atoms): 188 to 244 s each on 16 vCPUs (AMD EPYC).", "optB86b-vdW single points in VASP, 2 runs (8 atoms): 601 to 631 s each on 8 vCPUs (Intel Xeon).", "LDA relaxation in VASP, 13 runs (4 to 8 atoms): 36 to 302 s each on 8 vCPUs (AMD EPYC, Intel Xeon).", "LDA relaxation in VASP, 5 runs (8 atoms): 221 to 402 s each on 16 vCPUs (AMD EPYC).", "LDA single point and bands in VASP, 2 runs (8 atoms): 183 to 226 s each on 16 vCPUs (AMD EPYC).", "LDA single points in VASP, 2 runs (8 atoms): 354 to 486 s each on 8 vCPUs (AMD EPYC, Intel Xeon).", "HSE06-D3(BJ) single point in VASP, 4 runs (8 atoms): 1,578 to 2,700 s each on 32 vCPUs (AMD EPYC, Intel Xeon).", "r²SCAN+rVV10 single points with spin in VASP, 2 runs (8 atoms): 962 to 1,284 s each on 16 vCPUs (AMD EPYC, Intel Xeon).", "r²SCAN+rVV10 single points of the layers, together and alone, in VASP, 2 runs (8 atoms): 374 to 416 s each on 16 vCPUs (AMD EPYC)."]}